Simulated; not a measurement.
{"formula": "Sc2Rh2Au", "space_group": "P4/mbm", "property": "Bader charges", "method": {"name": "r²SCAN, with Bader's analysis of the density", "program": "our DFT code", "known_error": "In our tests on over 100 crystals, our DFT code's and VASP's mean charges of an element differed by 0.01 e in the median, and by about 0.3 e at most, in perchlorates, where our DFT code's match a calculation with all the electrons."}, "notes": ["A Bader charge is not an oxidation state: in a salt it's usually smaller, and in an alloy it also counts how the atoms share the space.", "Our own script averages the atoms' charges, and gives any maximum of the density on a bond between two like atoms of a non-metal or metalloid to those atoms.", "Electrons between the atoms, as in an electride, count as an atom's unless the density has a maximum there.", "The values leave out spin–orbit coupling."], "values": {"mean_charges_e": {"Sc": 1.61, "Rh": -1.19, "Au": -0.84}, "mean_basin_volumes_Å3": {"Sc": 10.3, "Rh": 21.2, "Au": 23.8}}, "structure": {"cell": {"a": 7.173, "c": 3.377}, "sites": [["Sc", "4g", 0.167, 0.667, 0], ["Rh", "4h", 0.3639, 0.8639, 0.5], ["Au", "2b", 0, 0, 0.5]], "relaxed_in": "r²SCAN", "starting_structure": "a calculated one from the Alexandria database"}, "ground_state": {"method": "r²SCAN", "program": "our DFT code", "energy_above_hull_meV_per_atom": 102, "magnetic_order": "none"}, "run_times": {"this_property": ["Our DFT code, r²SCAN single point with Bader charges (10 atoms, 500 k-points): 16 s on 4 vCPUs (AMD EPYC)."]}}